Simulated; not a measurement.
{"formula": "KLiPaS3", "space_group": "Cmcm", "property": "magnetic ordering temperature, exchange couplings and magnons", "method": {"name": "r²SCAN fit to collinear orders' energies, with a classical Monte Carlo", "program": "The DFT code and UppASD 6.0.2", "known_error": "Our tests had too few crystals with such spins to give its error."}, "notes": ["The couplings are from the energies of collinear orders, with the relaxed crystal held. 12 runs were made, in cells of up to 24 atoms. The k-meshes have 32 to 80 points.", "The Curie–Weiss temperature is much rougher than an ordering temperature, and can have the wrong sign where couplings compete.", "With the same couplings, quantum spins S would have mean-field and Curie–Weiss temperatures (S + 1)/S times as large as these classical ones.", "The remaining notes are on the crystal's structure and ground state.", "Few compounds of Pa have been made, so a missing competing phase is likelier than usual.", "A partly filled 5f shell has several states in r²SCAN, and a calculation can end in one that is up to 0.1 eV per atom above the lowest, with another gap and another ranking of the magnetic orders.", "r²SCAN puts the filled 5f levels of protactinium too high and the empty ones too low, so the real gap may be much wider than r²SCAN's.", "With spin–orbit coupling a gap in r²SCAN is usually too narrow, so it needn't be nearer the real one than the gap without.", "r²SCAN can choose the wrong magnetic order, or give one to a crystal that really has none."], "caution": "Some of these results are doubtful; see the notes after them.", "structure": {"cell": {"a": 4.131, "b": 13.732, "c": 10.638}, "sites": [["K", "4c", 0, 0.2599, 0.25], ["Li", "4c", 0, 0.5358, 0.25], ["Pa", "4a", 0, 0, 0], ["S", "4c", 0, 0.9429, 0.25], ["S", "8f", 0, 0.3759, 0.5571]], "relaxed_in": "r²SCAN", "starting_structure": "a calculated one from the Open Quantum Materials Database"}, "values": {"neel_temperature_K": null}, "ground_state": {"method": "r²SCAN", "program": "dft", "energy_above_hull_meV_per_atom": 0, "magnetic_order": "antiferromagnetic"}, "notes_on_the_results": {"notes": ["Because of the f moments of Pa, none of the figures below is given as a value.", "They are fitted to E = −Σ J e·e over pairs of unit vectors, so a positive J favours parallel spins. There are 4 couplings, out to 7.2 Å, which take in those of longer bonds. The model lacks a coupling between spins two steps apart along a row of neighbours, at 8.3 Å, which no order in a merely doubled cell can show. The fit misses the energies by 0.02 meV per spin, where those energies span 2.7 meV per spin. The spins are Pa 1.0 μB, by the orders' net moments. Spin–orbit coupling is left out, and the functional describes the f moments of Pa badly, so what follows may be far from the truth.", "The chief couplings in meV, each with the first atom's number of such neighbours and how their spins lie: Pa–Pa −0.58 (2 at 4.13 Å, opposed), −0.74 (2 at 5.32 Å, opposed), +0.06 (4 at 6.73 Å, parallel), +0.02 (4 at 7.17 Å, half opposed).", "All of one atom's couplings add up to: Pa +2.88 meV. In such a sum each counts as positive where it favours this order. In the model, parallel spins lie 2.6 meV per spin above this order, with the structure held.", "In the model this order is stable against every small turn, so no spiral, canting or other order lies lower. But the coupling that the model lacks, two steps along a row, can turn such an order into a spiral, and usually lowers the ordering temperature. So a spiral isn't ruled out for the crystal.", "In a classical Monte Carlo (UppASD) it orders at 4.4 K, against 11 K in mean field. In one direction its order has next to no stiffness, since its layers or chains are hardly coupled or since couplings cancel, and a lone layer or chain of such spins never quite orders. So the Monte Carlo's figure is only an estimate: the temperature at which the order spreads across the finite sample that was simulated, or across one of its layers. Whether and where the real crystal orders would depend on its anisotropy and on quantum fluctuations, which are left out. The Curie–Weiss temperature is −9.0 K for these classical spins.", "Magnons, by UppASD's linear spin-wave theory without anisotropy: their band is 6.3 meV wide, and long waves travel at 3.4 km/s in the fastest direction. The long waves' speed in the slowest direction couldn't be settled.", "The remaining notes are on the crystal's structure and ground state.", "The ground state's moments on protactinium are the spins alone, without the orbital moments that spin–orbit coupling brings. The real moments on protactinium, and their order, may be quite different, or they may vanish."]}, "run_times": {"this_property": ["r²SCAN single point, 11 runs (spin-polarised): from 8 s (12 atoms, 80 k-points) to 30 s (24 atoms, 32 k-points) on 16 vCPUs, summing to 3.3 min.", "r²SCAN single point (12 atoms, 80 k-points, spin-polarised): 15 s on 4 vCPUs (AMD EPYC).", "UppASD, classical Heisenberg Monte Carlo temperature scan with the model's ground state and spin waves (4 spins and 24 couplings per cell, supercells of some thousands of spins): 56 s on 16 vCPUs (AMD EPYC).", "Together these used 68 vCPU-minutes."]}}